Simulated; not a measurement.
{"formula": "Cu7GaAl4", "space_group": "P-1", "property": "plasma frequency and Fermi velocity", "method": {"name": "r²SCAN", "program": "The DFT code and BoltzTraP2 26.3.1", "known_error": "In our tests on 28 metals, its plasma frequencies missed the measured ones by 13% in the median and were mostly too high, most of all in the magnets Fe and FeSn, at 1.7 and 2.6 times the measured."}, "notes": ["BoltzTraP2 interpolated the bands from 5356 irreducible k-points. The sums over the Fermi surface are at 300 K, without spin–orbit coupling. The plasma frequency is Drude's, unscreened. All electrons are taken to have one mean free path λ, which isn't calculated. Correlations that make electrons heavier are left out."], "values": {"plasma_frequency_eV": 6.13, "rms_fermi_velocity_1e5_m_per_s": 9.59, "resistivity_times_mean_free_path_1e-16_ohm_m2": 13.3, "lowest_plasma_frequency_eV": 5.67, "highest_plasma_frequency_eV": 6.44, "resistivity_times_mean_free_path_along_best_axis_1e-16_ohm_m2": 12.4, "resistivity_times_mean_free_path_along_worst_axis_1e-16_ohm_m2": 14.6}, "structure": {"cell": {"a": 4.627, "b": 5.2, "c": 6.509, "alpha": 91.26, "beta": 103, "gamma": 90.39}, "sites": [["Cu", "1a", 0, 0, 0], ["Cu", "2i", 0.2132, 0.504, 0.6654], ["Cu", "2i", 0.2762, 0.768, 0.3371], ["Cu", "2i", 0.4957, 0.7488, 1.0004], ["Ga", "1c", 0, 0.5, 0], ["Al", "2i", 0.2229, 0.0082, 0.6808], ["Al", "2i", 0.2971, 0.2741, 0.3371]], "relaxed_in": "r²SCAN", "starting_structure": "a calculated one from the Alexandria database"}, "ground_state": {"method": "r²SCAN", "program": "dft", "energy_above_hull_meV_per_atom": 38, "magnetic_order": "none"}, "notes_on_the_results": {"notes": ["The plasma frequency is 6.44 eV along [111], 6.25 at 21° from [1−10] and 5.67 at 17° from [11−1], with a root mean square of 6.13. On their own k-mesh, these sums have 0.20 states per eV and atom at the Fermi level.", "The resistivity times λ is 12.4 × 10⁻¹⁶ Ω m² at 18° from [111], 13.1 at 26° from [1−10] and 14.6 at 13° from [10−1], with a harmonic mean of 13.3."]}, "run_times": {"this_property": ["r²SCAN single point with band energies, 13 runs (12 atoms, 280 k-points): from 19 s (bands at 242 k-points) to 29 s (bands at 918 k-points) on 16 vCPUs (AMD EPYC), summing to 5.4 min.", "BoltzTraP2, band interpolation and Boltzmann transport, 3 runs (12 atoms, 5 bands): from 10 s (242 irreducible k-points) to 20 s (1,837 irreducible k-points) on 4 vCPUs (AMD EPYC), summing to 43 s.", "BoltzTraP2, band interpolation and Boltzmann transport (12 atoms, 5 bands, 5,356 irreducible k-points): 60 s on 32 vCPUs (AMD EPYC).", "Together these used 2.0 vCPU-hours."]}}